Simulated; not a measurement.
{"material": "amorphous Hf₆₂Zr₃₈ oxide", "family": "amorphous high-κ oxides", "design": {"base": "Hf", "second": "Zr", "second_percent": 38, "third": null, "third_percent": 0, "fourth": null, "fourth_percent": 0, "nitrogen": 0}, "nominal_atomic_percent": {"Hf": 20.67, "O": 66.67, "Zr": 12.67}, "method": "One cell of this glass, which learned potentials quenched from the melt and DFT then relaxed. One cell's values scatter about the glass's. Springs kept the hot anions from pairing. So fast a quench leaves more disorder than a real glass has, and the composition may really crystallise or unmix. VASP then calculated the cells in r²SCAN+rVV10 at one k-point, without spin. A cell counts as relaxed if no force is over 0.15 eV/Å. A learned potential proposes how the ions follow a strain or a field, and directions in which it slides are pinned. That can leave one cell's modulus a fifth too high. The moduli are Voigt's averages, an upper bound. Neighbours are counted within 1.32 times the cation's usual distance to its three nearest anions, and their means are over the cations. The mean bond length averages each kind of bond's median. The formation energy is from the elements' crystals and molecules, whose runs had their own cutoff and k-meshes, with no correction. The electrons' responses are plain r²SCAN's. The spectrum is of independent electrons on a finer mesh, with the empty bands raised by HSE06's shift. Tauc's line is fitted where α is 30,000 to 200,000 per cm, and no gap is given where it ends well below the cells' lowest transitions. The index is at 633 nm, from ε∞ in a finite field, with that spectrum's dispersion.", "check_against_measurements": {"summary": "Against measurements on dense films and bulk glasses of oxides and oxynitrides, this method's mean error, and its root-mean-square error in a change, were: density 1% low and 5% (45 cases); Young's modulus 18% low and 21% (29 cases); index 1% high and 3% (34 cases); dielectric constant κ 3% low and 37% (76 cases); Tauc gap 13% low and 23% (31 cases, and 1 with no value). Over amorphous materials of all sorts, they were 1% high and 2% for 50 bond lengths, and 1% high and 13% for 53 coordination numbers. No formation energy or thermal conductivity was compared.", "properties": {"density": {"bar": "met", "least_change_taken_as_resolved": "12%"}, "Young's modulus": {"bar": "missed, with an error in a change of 21% (23% among films), against a bar of 11% and 64% for predicting no change", "least_change_taken_as_resolved": "26%"}, "refractive index": {"bar": "missed, with an error in a change of 4.1% among films, against a bar of 3.5% and 19% for predicting no change", "least_change_taken_as_resolved": "7%"}, "dielectric constant κ": {"bar": "missed, with an error in a change of 37% (45% among films), against a bar of 15% and 90% for predicting no change", "least_change_taken_as_resolved": "57%"}, "Tauc gap": {"bar": "missed, with an error in a change of 23%, against a bar of 9% and 39% for predicting no change", "least_change_taken_as_resolved": "26%"}, "mean bond length": {"bar": "missed, with an error in a change of 2.7% among films, against a bar of 2% and 22% for predicting no change", "least_change_taken_as_resolved": "4%"}, "mean coordination number": {"bar": "missed, with an error in a change of 13% (15% among films), against a bar of 10% and 69% for predicting no change", "least_change_taken_as_resolved": "17%"}}}, "known_limit": "In the comparison with measurements, five of nine films with much La or Zr had a calculated κ of 1.6 to 1.8 times the measured one, though two of LaLuO₃ had a third too little. So a rise in κ that comes from adding either may not be real.", "atoms_in_the_cell": {"Hf": 21, "O": 68, "Zr": 13}, "density_g_per_cm3": 8.078, "youngs_modulus_gpa": 145.86, "mean_coordination": 6.529, "mean_bond_length_angstrom": 2.126, "formation_energy_ev_per_atom": -3.713, "static_dielectric_constant": 21.791, "refractive_index": 2.149, "tauc_gap_ev": 5.166, "bulk_modulus_gpa": 140.61, "shear_modulus_gpa": 54.954, "electronic_dielectric_constant": 4.472, "hse06_gap_between_levels_at_gamma_ev": 5.033, "failures": [], "structure_from_the_learned_potential": {"cubic_cell_side_angstrom": 10.762, "positions_angstrom": {"Hf": [[6.44, 0.881, 6.309], [3.501, 2.72, 7.552], [1.671, 5.31, 8.187], [8.009, 3.668, 6.101], [7.679, 5.834, 9.437], [1.998, 10.717, 9.53], [10.613, 8.083, 9.703], [4.668, 4.358, 10.341], [10.291, 2.995, 9.187], [0.311, 2.414, 6.175], [7.556, 5.93, 3.518], [3.555, 7.781, 9.503], [9.861, 10.248, 7.269], [10.071, 3.678, 3.286], [5.061, 3.788, 4.619], [7.72, 3.178, 0.74], [3.252, 0.937, 4.566], [1.587, 5.821, 4.492], [6.949, 9.268, 8.658], [6.69, 8.714, 5.145], [8.808, 10.719, 0.311]], "O": [[1.533, 7.048, 9.21], [8.81, 4.25, 9.997], [8.233, 4.051, 2.462], [0.211, 6.971, 0.679], [5.228, 9.845, 6.028], [2.19, 0.95, 2.828], [0.849, 1.619, 10.335], [3.036, 3.66, 0.739], [10.411, 1.344, 7.864], [3.123, 9.328, 8.215], [0.578, 9.63, 8.584], [1.419, 3.258, 7.771], [3.159, 0.744, 0.424], [10.361, 8.47, 6.323], [8.934, 9.674, 9.097], [1.549, 9.067, 2.724], [5.05, 7.376, 5.268], [6.971, 10.462, 10.44], [7.554, 2.171, 7.283], [5.576, 5.206, 3.003], [3.353, 4.447, 8.72], [8.958, 1.867, 10.424], [2.402, 6.158, 2.573], [6.734, 2.478, 4.785], [7.488, 7.674, 10.265], [5.893, 2.235, 0.843], [10.592, 0.34, 5.479], [0.8, 3.932, 4.616], [6.393, 7.757, 3.182], [10.395, 9.47, 0.495], [5.681, 5.734, 8.958], [3.337, 1.068, 8.652], [7.12, 10.692, 4.298], [0.78, 5.937, 6.453], [4.755, 4.101, 6.634], [9.81, 3.8, 7.226], [6.579, 5.038, 5.257], [6.551, 7.844, 7.28], [3.686, 6.884, 7.569], [5.253, 8.737, 9.9], [3.51, 5.156, 4.618], [5.103, 2.73, 9.198], [8.147, 7.329, 5.078], [4.472, 2.283, 3.371], [5.288, 10.461, 1.285], [0.082, 7.123, 3.904], [2.46, 9.101, 10.708], [2.26, 2.161, 5.819], [10.411, 1.788, 2.586], [9.483, 6.858, 8.529], [9.113, 5.048, 4.752], [4.43, 10.383, 3.545], [3.557, 6.114, 10.755], [0.653, 4.046, 1.796], [8.652, 6.685, 2.093], [7.733, 5.394, 7.375], [4.325, 8.104, 1.781], [6.573, 4.796, 0.257], [8.132, 9.326, 1.708], [0.71, 4.588, 9.823], [5.917, 0.218, 8.275], [4.604, 1.669, 6.025], [7.932, 1.216, 2.049], [9.348, 2.453, 4.893], [7.88, 10.009, 6.68], [9.877, 9.617, 3.573], [2.373, 10.125, 5.532], [2.465, 7.655, 4.969]], "Zr": [[9.13, 0.665, 3.761], [9.989, 8.102, 2.135], [1.715, 2.223, 1.313], [9.531, 6.542, 6.409], [1.713, 5.545, 0.767], [0.834, 9.057, 4.637], [3.624, 8.685, 6.38], [4.344, 6.76, 3.345], [6.341, 8.625, 1.043], [5.134, 0.9, 10.075], [5.917, 0.976, 2.736], [5.579, 5.992, 6.948], [3.159, 9.861, 1.843]]}}, "structure_relaxed_by_dft": {"cubic_cell_side_angstrom": 10.738, "positions_angstrom": {"Hf": [[6.431, 0.865, 6.3], [3.492, 2.707, 7.53], [1.725, 5.334, 8.146], [7.983, 3.652, 6.08], [7.651, 5.83, 9.414], [1.977, 10.697, 9.504], [10.578, 8.063, 9.685], [4.664, 4.341, 10.331], [10.278, 3.014, 9.151], [0.314, 2.411, 6.15], [7.526, 5.91, 3.505], [3.548, 7.768, 9.504], [9.839, 10.23, 7.26], [10.034, 3.675, 3.271], [5.033, 3.783, 4.594], [7.708, 3.175, 0.721], [3.251, 0.919, 4.567], [1.574, 5.801, 4.472], [6.935, 9.247, 8.639], [6.675, 8.689, 5.123], [8.795, 10.71, 0.309]], "O": [[1.528, 7.036, 9.209], [8.799, 4.258, 9.971], [8.193, 4.04, 2.46], [0.192, 6.951, 0.678], [5.226, 9.806, 6.036], [2.189, 0.933, 2.836], [0.844, 1.624, 10.306], [3.021, 3.649, 0.74], [10.437, 1.339, 7.851], [3.118, 9.302, 8.205], [0.581, 9.592, 8.552], [1.423, 3.298, 7.712], [3.129, 0.736, 0.428], [10.332, 8.454, 6.307], [8.92, 9.655, 9.083], [1.551, 9.036, 2.725], [5.034, 7.347, 5.273], [6.959, 10.451, 10.417], [7.561, 2.148, 7.27], [5.54, 5.195, 2.99], [3.359, 4.404, 8.722], [8.948, 1.875, 10.386], [2.395, 6.15, 2.565], [6.709, 2.466, 4.764], [7.473, 7.675, 10.239], [5.874, 2.249, 0.844], [10.572, 0.34, 5.465], [0.791, 3.915, 4.599], [6.369, 7.744, 3.183], [10.383, 9.461, 0.494], [5.653, 5.733, 8.95], [3.326, 1.064, 8.632], [7.122, 10.663, 4.294], [0.78, 5.927, 6.43], [4.755, 4.075, 6.617], [9.779, 3.784, 7.197], [6.557, 5.023, 5.232], [6.532, 7.812, 7.279], [3.632, 6.827, 7.571], [5.241, 8.742, 9.881], [3.491, 5.141, 4.628], [5.114, 2.72, 9.172], [8.125, 7.31, 5.07], [4.444, 2.277, 3.356], [5.271, 10.455, 1.28], [0.067, 7.099, 3.899], [2.441, 9.079, 10.686], [2.261, 2.157, 5.799], [10.396, 1.786, 2.557], [9.445, 6.848, 8.501], [9.083, 5.027, 4.734], [4.45, 10.35, 3.555], [3.551, 6.096, 10.733], [0.636, 4.055, 1.793], [8.618, 6.668, 2.082], [7.698, 5.357, 7.362], [4.319, 8.088, 1.757], [6.571, 4.796, 0.254], [8.127, 9.312, 1.712], [0.73, 4.588, 9.781], [5.907, 0.223, 8.252], [4.598, 1.653, 6.009], [7.921, 1.213, 2.028], [9.323, 2.442, 4.868], [7.858, 9.973, 6.675], [9.867, 9.595, 3.57], [2.376, 10.092, 5.534], [2.464, 7.624, 4.955]], "Zr": [[9.116, 0.664, 3.743], [9.963, 8.086, 2.134], [1.698, 2.215, 1.321], [9.51, 6.52, 6.393], [1.7, 5.527, 0.746], [0.831, 9.038, 4.641], [3.616, 8.649, 6.379], [4.308, 6.755, 3.338], [6.331, 8.619, 1.045], [5.117, 0.894, 10.052], [5.906, 0.988, 2.739], [5.567, 5.964, 6.931], [3.149, 9.836, 1.835]]}}, "run_times": ["melt and quench on the learned potential PET-MAD-S 1.6 (with VASP's single points, to correct its pressure), 5 runs (102 atoms): 7,560 to 8,184 s each on 4 vCPUs (AMD EPYC).", "r²SCAN+rVV10 relaxation in VASP, 6 runs (99 to 102 atoms): 311 to 1,099 s each on 16 vCPUs (AMD EPYC, Intel Xeon).", "r²SCAN response to a field in VASP, 4 runs (102 atoms): 1,179 to 2,175 s each on 16 vCPUs (AMD EPYC, Intel Xeon).", "r²SCAN+rVV10 force constants in VASP, 4 runs (102 atoms): 566 to 886 s each on 16 vCPUs (AMD EPYC).", "r²SCAN+rVV10 elastic constants in VASP, 6 runs (99 to 102 atoms): 871 to 1,364 s each on 16 vCPUs (AMD EPYC, Intel Xeon).", "HSE06 levels in VASP, 4 runs (102 atoms): 227 to 380 s each on 16 vCPUs (AMD EPYC).", "r²SCAN optical spectrum in VASP, 4 runs (102 atoms): 579 to 1,205 s each on 16 vCPUs (AMD EPYC, Intel Xeon).", "melt and quench on the learned potential PET-MAD-S 1.6 (99 atoms): 6,242 s on 4 vCPUs (AMD EPYC)."]}